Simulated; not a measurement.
{"formula": "Ba2Pd5Sn3", "space_group": "Ibam", "property": "plasma frequency and Fermi velocity", "method": {"name": "r²SCAN", "program": "The DFT code and BoltzTraP2 26.3.1", "known_error": "In our tests on 28 metals, its plasma frequencies missed the measured ones by 13% in the median and were mostly too high, most of all in the magnets Fe and FeSn, at 1.7 and 2.6 times the measured."}, "notes": ["BoltzTraP2 interpolated the bands from 1408 irreducible k-points. The sums over the Fermi surface are at 300 K, without spin–orbit coupling. The plasma frequency is Drude's, unscreened. All electrons are taken to have one mean free path λ, which isn't calculated. Correlations that make electrons heavier are left out."], "structure": {"cell": {"a": 11.134, "b": 12.862, "c": 6.568}, "sites": [["Ba", "8j", 0.2345, 0.1305, 0], ["Pd", "4a", 0, 0, 0.25], ["Pd", "8g", 0, 0.2815, 0.25], ["Pd", "8j", 0.1615, 0.3945, 0], ["Sn", "4b", 0.5, 0, 0.25], ["Sn", "8j", 0.0978, 0.8603, 0]], "relaxed_in": "r²SCAN", "starting_structure": "a calculated one from the Alexandria database"}, "values": {"plasma_frequency_eV": 2.72, "rms_fermi_velocity_1e5_m_per_s": 3.49, "resistivity_times_mean_free_path_1e-16_ohm_m2": 26.9, "lowest_plasma_frequency_eV": 2.55, "highest_plasma_frequency_eV": 2.93, "resistivity_times_mean_free_path_along_best_axis_1e-16_ohm_m2": 23.6, "resistivity_times_mean_free_path_along_worst_axis_1e-16_ohm_m2": 30.7}, "ground_state": {"method": "r²SCAN", "program": "dft", "energy_above_hull_meV_per_atom": 39, "magnetic_order": "none"}, "notes_on_the_results": {"notes": ["The plasma frequency is 2.93 eV along b, 2.67 along c and 2.55 along a, with a root mean square of 2.72. On their own k-mesh, these sums have 0.55 states per eV and atom at the Fermi level.", "The resistivity times λ is 23.6 × 10⁻¹⁶ Ω m² along b, 27.4 along c and 30.7 along a, with a harmonic mean of 26.9."]}, "run_times": {"this_property": ["r²SCAN single point with band energies, 11 runs (20 atoms, 96 k-points): from 39 s (bands at 38 k-points) to 2.2 min (bands at 470 k-points) on 16 vCPUs (Intel Xeon), summing to 15 min.", "BoltzTraP2, band interpolation and Boltzmann transport, 5 runs (20 atoms, 8 bands): from 3 s (38 irreducible k-points) to 11 s (1,408 irreducible k-points) on 4 vCPUs (Intel Xeon), summing to 26 s.", "Together these used 3.9 vCPU-hours."]}}